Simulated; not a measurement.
{"formula": "CuZnRhO4", "space_group": "Imma", "property": "electric field gradients and quadrupole couplings", "method": {"name": "r²SCAN+U (U = 3 eV on Cu)", "program": "dft", "known_error": "In our tests on 74 crystals, none a known magnet or with a U, 83 quadrupole couplings lay typically 10% from the measured ones, but small ones can be far off, and in four salts with nearly degenerate d orbitals Fe's Mössbauer splittings were mostly 1.6 to 3 times too large."}, "notes": ["The gradients are for atoms at rest. Vzz is the tensor's principal value of largest size. A coupling is the size of eQVzz/h, for the isotope's tabulated quadrupole moment Q (Stone, IAEA, INDC(NDS)-0833, 2021). A site's number counts its element's sites in the structure's order.", "The gradients are those of the magnetic state, whose order, uneven filling of the orbitals or slight distortion can give a site a gradient or an asymmetry that the structure's symmetry forbids. Where it makes a site's atoms differ, the largest is given. An NQR line leaves out the hyperfine field of that order, which would split it.", "The remaining notes are on the crystal's structure and ground state.", "r²SCAN+U can choose the wrong magnetic order, or give one to a crystal that really has none."], "caution": "Some of these results are doubtful; see the notes after them.", "values": {"sites": {"Cu": {"Vzz_1e21_V_per_m2": -14.7, "asymmetry": 0.06, "Vzz_axis": "at 87° to its shortest bond (to O)", "isotope": "63Cu", "quadrupole_coupling_size_MHz": 78.0, "highest_NQR_line_MHz": 39.0}, "Zn": {"Vzz_1e21_V_per_m2": -0.52, "asymmetry": 0.59, "isotope": "67Zn", "quadrupole_coupling_size_MHz": 1.54, "highest_NQR_line_MHz": 0.436}, "Rh": {"Vzz_1e21_V_per_m2": 8.16, "asymmetry": 0.93}, "O1": {"Vzz_1e21_V_per_m2": 3.53, "asymmetry": 0.19, "isotope": "17O", "quadrupole_coupling_size_MHz": 2.18, "highest_NQR_line_MHz": 0.65}, "O2": {"Vzz_1e21_V_per_m2": -5.66, "asymmetry": 0.09, "isotope": "17O", "quadrupole_coupling_size_MHz": 3.5, "highest_NQR_line_MHz": 1.05}}}, "structure": {"cell": {"a": 5.701, "b": 5.99, "c": 8.908}, "sites": [["Cu", "4c", 0.25, 0.25, 0.25], ["Zn", "4e", 0, 0.25, 0.6558], ["Rh", "4a", 0, 0, 0], ["O", "8h", 0, 0.0295, 0.2255], ["O", "8i", 0.2271, 0.25, 0.9795]], "relaxed_in": "r²SCAN+U (U = 3 eV on Cu)", "starting_structure": "a calculated one from the Alexandria database"}, "ground_state": {"method": "r²SCAN+U", "program": "dft", "energy_above_hull_meV_per_atom": 40, "magnetic_order": "ferrimagnetic"}, "notes_on_the_results": {"notes": ["Among the atoms of Cu, Vzz lies along 2 different directions.", "By Löwdin's projections, Cu's d orbitals hold 9.29 electrons, and dxy + dx²−y² − (dxz + dyz)/2 − dz² is −0.63, with z along the axis of Vzz. These counts move charge from anions to cations, so they compare only between sites with like neighbours, and to about 0.03 electron. A positive imbalance makes Vzz more positive, but uneven p orbitals, which aren't counted, often outweigh it.", "At Zn, Rh, O1 and O2, a coarser mesh of k-points may change the gradient by up to a quarter, or by 0.04 × 10²¹ V/m² where it is small.", "Where the asymmetry is near 1, Vzz's sign and axis say little.", "The remaining notes are on the crystal's structure and ground state.", "The electrons with a U may settle in several states, and this is the lowest that a search found in this cell.", "The crystal comes out as a metal with its U, which suits insulators: a U favours moments, and an order of charges or orbitals that would open a gap can be missed.", "The ground state leaves out spin–orbit coupling, which is strong on Rh, and can change or remove the moments, and with them the order and any gap."]}, "run_times": {"this_property": ["r²SCAN+U single point with electric field gradients, 2 runs (14 atoms, spin-polarised): 39 s (576 k-points) and 72 s (1,296 k-points) on 16 vCPUs (AMD EPYC).", "r²SCAN+U single point (14 atoms, 576 k-points, spin-polarised): 34 s on 16 vCPUs (AMD EPYC).", "Together these used 39 vCPU-minutes."]}}